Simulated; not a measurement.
{"molecule": "ZrCl3(Me-amd)", "what": "The cross section and rate for the ionisation of trichloro(N,N'-dimethylacetamidinato)zirconium by electrons, with its polarisability, in the gas", "formula": "C4H9Cl3N2Zr", "ligands": {"Me-amd": "N,N'-dimethylacetamidinato"}, "about": "Each species is calculated as one molecule in vacuum, in its lowest form found. Molecules are chosen to fill series, and some have never been made.", "series": ["The ions of MCl3(Me-amd), in the gas", "The ions of ZrCl3X, in the gas"], "method": {"structure": "The lowest form found of the neutral, a singlet, from starts that the learned potential OrbMol-v2 proposed. It was relaxed in ωB97X-D3(BJ), in PySCF.", "cross_section": "The binary-encounter-Bethe (BEB) model of Kim and Rudd (Phys. Rev. A 50, 3954), a formula with no fitted constant, on the binding and kinetic energies of Hartree–Fock orbitals from PySCF 2.15.1. Those are in def2-TZVP. The level with the largest share (99%) of the orbital that ωB97X-D3(BJ)'s ion lacks is moved to ωB97M-V's vertical ionisation energy, as is any that lies above that, and the others keep Hartree–Fock's energies, which are often too deep. The rates depend strongly on those levels, so they're rougher than the peak. It's the total over all the ions that a collision gives, but leaves out excitation followed by autoionisation. Orbitals of like energies are listed together. Atoms beyond Ne have that basis uncontracted, and SBKJC core potentials, after Huo and Kim (Chem. Phys. Lett. 319, 576). Ionisation from those cores is left out.", "on_G₀W₀'s_levels": "The same sum, on ωB97X-D3(BJ)'s orbitals in that basis, with their binding energies from PySCF's G₀W₀ (density-fitted, by analytic continuation), and with no level moved. Each estimates a band of the photoelectron spectrum, without spin–orbit coupling, though beyond about 20 eV a real band often breaks up into satellites. Levels that DFT puts deeper than 40 eV only keep DFT's energies, and are marked so. A level's make-up is Löwdin's, in the free atoms' orbitals.", "dipole_and_polarisability": "ωB97M-V without its VV10 term, in PySCF, with all electrons in x2c-TZVPPall and diffuse functions. The polarisability is the electronic part alone, from the dipole in small static fields."}, "checks_against_measurements": ["On 1 measured peak cross section of a transition metal's compound, BEB on Hartree–Fock's levels is off by 0.30 Å² (2.0%), but that is too few to judge. BEB on G₀W₀'s levels is off by 9.7%.", "The rates, and the cross sections away from the peak, aren't checked.", "On 23 measured first photoelectron bands of transition metals' compounds (mostly closed shells), G₀W₀ is off by a mean of 0.25 eV (2.6%) and at most 0.7 eV, which passes the limit of 5% that was set beforehand. Their deeper levels aren't checked.", "On 16 measured polarisabilities (of hydrides, halides, three metallocenes and OsO4), ωB97M-V is off by a mean of 0.31 Å³ (3.6%), which passes the limit of 6% that was set beforehand, as do its trends. It had no case like this one, so this counts as unchecked."], "vertical_ionisation_energy_eV": {"ωB97M-V": 8.68, "PBE0-D3(BJ)": 8.51, "r²SCAN-D4": 8.38, "B2GP-PLYP-D3(BJ)": 8.73}, "Hartree–Fock_orbitals_[binding_eV,kinetic_eV,electrons]": [[9.9, 43.6, 2, "moved to the ionisation energy"], [11.8, 24.4, 4], [12.2, 25.3, 2], [12.2, 38.4, 2], [12.8, 23.7, 6], [13.3, 27.6, 2], [13.7, 27.5, 4], [13.9, 30.0, 2], [14.1, 34.9, 2], [15.6, 38.3, 2], [16.0, 32.7, 2], [16.2, 28.6, 4], [16.6, 27.0, 2], [18.1, 26.6, 2], [18.8, 35.0, 4], [20.3, 42.2, 2], [24.8, 41.8, 2], [27.0, 38.0, 2], [28.2, 35.7, 2], [28.4, 17.6, 4], [28.8, 15.8, 2], [32.3, 50.7, 2], [35.5, 49.8, 2], [43.1, 40.4, 6], [70.5, 27.8, 2], [307.4, 436.0, 8], [423.8, 601.8, 4]], "BEB_cross_section_Å²": {"10 eV": 0.201, "12 eV": 0.549, "15 eV": 3.03, "20 eV": 8.72, "30 eV": 17.1, "50 eV": 24.2, "70 eV": 25.8, "100 eV": 25.3, "200 eV": 20.1, "500 eV": 11.8, "1000 eV": 7.16}, "its_peak": {"eV": 76, "Å²": 25.9}, "BEB_rate_coefficient_for_Maxwellian_electrons_m³_per_s": {"kT = 2 eV": {"value": 5e-16, "with_the_methods'_highest_and_lowest_ionisation_energies": [5e-16, 5.6e-16]}, "kT = 3 eV": {"value": 4.4e-15, "with_the_methods'_highest_and_lowest_ionisation_energies": [4.3e-15, 4.6e-15]}, "kT = 5 eV": {"value": 3.1e-14, "with_the_methods'_highest_and_lowest_ionisation_energies": [3.1e-14, 3.1e-14]}, "kT = 10 eV": {"value": 1.7e-13, "with_the_methods'_highest_and_lowest_ionisation_energies": [1.7e-13, 1.7e-13]}}, "on_G₀W₀'s_levels": {"G₀W₀_levels_[binding_eV,kinetic_eV,electrons,make-up]": [[9.0, 45.4, 2, "78% N 2p"], [10.9, 26.1, 4, "91% Cl 3p"], [11.0, 40.7, 2, "37% N 2p, 34% Cl 3p"], [11.3, 24.7, 2, "91% Cl 3p"], [11.7, 28.1, 2, "77% Cl 3p"], [11.9, 23.1, 4, "84% Cl 3p"], [12.3, 27.7, 4, "66% Cl 3p"], [12.7, 25.4, 2, "76% Cl 3p"], [12.7, 34.1, 2, "29% Cl 3p, 20% N 2p"], [12.9, 31.4, 2, "34% C 2p, 21% N 2p"], [14.4, 37.7, 2, "47% C 2p, 25% N 2p"], [14.8, 34.9, 2, "52% C 2p, 30% H 1s"], [15.1, 29.1, 4, "57% C 2p, 31% H 1s"], [15.5, 27.6, 2, "53% C 2p, 29% H 1s"], [16.5, 27.1, 2, "54% C 2p, 23% N 2p"], [17.1, 35.1, 4, "48% C 2p, 26% N 2p"], [18.1, 42.8, 2, "36% C 2p"], [21.9, 43.4, 2, "32% C 2s, 29% H 1s"], [23.8, 18.1, 4, "82% Cl 3s"], [23.8, 39.0, 2, "39% C 2s, 25% H 1s"], [24.0, 15.8, 2, "87% Cl 3s"], [24.4, 35.9, 2, "40% C 2s, 20% H 1s"], [27.4, 51.3, 2, "44% N 2s, 25% C 2p"], [30.0, 50.5, 2, "39% N 2s, 33% C 2s"], [37.9, 40.3, 6, "96% Zr 4p"], [62.0, 27.9, 2, "97% Zr 4s", "DFT's"], [281.3, 435.5, 8, "99% C 1s", "DFT's"], [392.6, 601.3, 4, "100% N 1s", "DFT's"]], "BEB_cross_section_Å²": {"10 eV": 0.134, "12 eV": 0.887, "15 eV": 4.53, "20 eV": 11.4, "30 eV": 20.8, "50 eV": 28.4, "70 eV": 29.9, "100 eV": 28.9, "200 eV": 22.7, "500 eV": 13.2, "1000 eV": 7.95}, "its_peak": {"eV": 72, "Å²": 29.9}, "BEB_rate_coefficient_for_Maxwellian_electrons_m³_per_s": {"kT = 2 eV": 6.9e-16, "kT = 3 eV": 6e-15, "kT = 5 eV": 4e-14, "kT = 10 eV": 2.1e-13}, "agreement": "Its first level, at 9.01 eV, is 4% above ωB97M-V's vertical ionisation energy. Its peak is 15% above that on Hartree–Fock's levels, and its rate at kT = 3 eV is 37% above theirs."}, "in_ωB97M-V": {"dipole_moment_D": 6.99, "mean_polarisability_Å³": 22.0}, "atoms_in_ωB97X-D3(BJ)_Å": "Zr 0.000 0.000 0.000; Cl 0.006 -0.677 -2.274; Cl 1.768 1.509 0.232; Cl 0.450 -2.061 1.059; C -1.466 0.276 3.093; N -1.310 0.539 1.677; C -2.286 0.949 0.882; C -3.679 1.294 1.317; N -1.889 0.986 -0.392; C -2.767 1.341 -1.486; H -0.556 -0.220 3.458; H -1.597 1.209 3.667; H -2.316 -0.394 3.303; H -3.974 2.262 0.887; H -3.767 1.341 2.409; H -4.381 0.536 0.935; H -3.688 0.732 -1.496; H -2.237 1.167 -2.431; H -3.054 2.406 -1.445", "run_times": ["ωB97X-D3(BJ) relaxations of a neutral species, with its vibrations, and its single points in four functionals and with spin–orbit coupling, and its ions at that structure, its Hartree–Fock orbitals and its dipole in small fields, in PySCF (19 atoms): 1,265 s on 16 vCPUs (Intel Xeon).", "ωB97X-D3(BJ) single points of a neutral and its cation, with the neutral's Hartree–Fock orbitals and G0W0 levels, in PySCF (19 atoms): 234 s on 16 vCPUs (Intel Xeon)."]}